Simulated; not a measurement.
{"formula": "Hf5TaCo6", "space_group": "Immm", "property": "orbital make-up of the electronic states", "method": {"name": "r²SCAN, with Löwdin's projections of the states", "program": "our DFT code", "known_error": "In our tests on 61 crystals, our DFT code and VASP agreed within 0.05 eV on a centre and 1 point on a share nine times in ten, but another choice of orbitals often changes a share by 10 to 60% of itself, and typically moves a centre by 0.1 eV, or by 0.3 for an early metal's d and 0.7 for a metal's p."}, "notes": ["Our DFT code projects the states on free atoms' orbitals, made orthogonal by Löwdin's method, and our own script averages over energy, so counts and shares are approximate.", "A shell's centre is the mean energy of the middle 80% of its filled states, over all its element's atoms, and its marks are the means around their 10% and 90% points. Its count includes its share of the bonds, so a formally empty shell has one too.", "Energies are from the Fermi level, and states are counted down to −12 eV, or −17 for Hf 5d and Ta 5d. A shell may have gaps between its marks, so its centre is a mean and needn't be a level. Weight in a distant band can pull a mark far out, and the centre too.", "Densities of states are of both spins, and are converged to about 5%, except beside narrow peaks and in dips. Those at the Fermi level are averaged over about 0.1 eV, so beside a steep edge they take in its tail.", "The rest of the states lies in shells that aren't named, such as most elements' outer s, or in no orbital, as between the atoms. Most metals' empty p shells aren't projected on, so their neighbours' counts and shares take in part of that weight.", "These states are calculated without spin–orbit coupling, which would split Hf 5d and Ta 5d.", "The remaining notes are on the crystal's structure and ground state.", "r²SCAN puts the magnetic metals Cr, Fe and Co too low in energy beside many of their compounds, so one that has been made can seem unstable, most of all where that element is among its competing phases.", "r²SCAN can give a metal moments that are too large, or that the real one lacks, and can choose the wrong order."], "structure": {"cell": {"a": 4.454, "b": 6.308, "c": 13.356}, "sites": [["Hf", "2a", 0, 0, 0], ["Hf", "4i", 0, 0, 0.334], ["Hf", "4j", 0.5, 0, 0.1668], ["Ta", "2d", 0.5, 0, 0.5], ["Co", "4h", 0, 0.2431, 0.5], ["Co", "8l", 0, 0.2539, 0.1638]], "relaxed_in": "r²SCAN", "starting_structure": "a calculated one from the Alexandria database"}, "values": {"filled_shells": {"Hf 5d": {"electrons_per_atom": 3.2, "centre_eV": -2.67, "lower_mark_eV": -4.7, "upper_mark_eV": -0.7}, "Ta 5d": {"electrons_per_atom": 4.1, "centre_eV": -2.6, "lower_mark_eV": -4.6, "upper_mark_eV": -0.4}, "Co 3d": {"electrons_per_atom": 7.7, "centre_eV": -2.6, "lower_mark_eV": -4.1, "upper_mark_eV": -1.4}}, "states_at_the_fermi_level_per_eV_per_atom": 0.51, "mean_states_per_eV_per_atom_in_ranges_from_the_fermi_level": {"−1.5 to 0 eV": 0.65, "−0.3 to 0 eV": 0.46, "0 to 0.3 eV": 0.56, "0 to 1.5 eV": 0.87}, "shares_at_the_fermi_level_percent": {"Hf 5d": 46, "Ta 5d": 20, "Co 3d": 19, "the rest": 15}, "states_at_the_fermi_level_per_eV_per_atom_of_its_element": {"Hf 5d": 0.56, "Ta 5d": 1.24, "Co 3d": 0.2}}, "ground_state": {"method": "r²SCAN", "program": "our DFT code", "energy_above_hull_meV_per_atom": 19, "magnetic_order": "ferromagnetic"}, "notes_on_the_results": {"notes": ["Within 1.5 eV of the Fermi level the density of states, per eV and atom and averaged over about 0.1 eV, is highest (1.90) at +1.20 eV. Within 1.5 eV of the Fermi level it is lowest (0.32) at +0.90 eV."]}, "run_times": {"this_property": ["Our DFT code, r²SCAN single point with density of states (12 atoms, 9×9×9 k-mesh, 16×16×16 k-mesh for the density of states, spin-polarised): 6.4 min on 16 vCPUs (Intel Xeon)."]}}